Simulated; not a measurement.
{"formula": "LiTiSi2O6", "space_group": "C2/c", "property": "effective masses", "method": {"name": "r²SCAN+U without spin–orbit coupling or phonons, as the bare bands' conductivity masses, averaged over each edge's carriers at 300 K", "program": "The DFT code and BoltzTraP2 26.3.1"}, "notes": ["A carrier's mass is the harmonic mean over directions.", "The distance to the next band is the least at one k-point, among the states within 0.1 eV of the edge.", "A density-of-states mass is that of one band with both spins which would hold as many carriers.", "The moments are held in their order, which a real crystal may have lost at 300 K. Another order, even of nearly the same energy, can halve or double a heavy mass.", "Values are capped at 50 mₑ. A heavier mass is only rough, and the interpolation's noise can make it far too light.", "These masses can depend strongly on the U, and with the same U two codes differed by a quarter in one of our tests. Real carriers in such a crystal may hop as small polarons, which are left out.", "Coordinates of k are in the reciprocal axes of the conventional cell.", "The remaining notes are on the crystal's structure and ground state.", "The measured crystal that matches it was made under high pressure, and may be only metastable at normal pressure.", "r²SCAN+U can choose the wrong magnetic order, or give one to a crystal that really has none.", "A U can give moments to a compound with one d electron that really has none, as it does the metal SrVO₃, and VO₂, whose ions really pair."], "caution": "Some of these results are doubtful; see the notes after them.", "structure": {"cell": {"a": 9.617, "b": 8.879, "c": 5.335, "beta": 109.93}, "sites": [["Li", "4e", 0, 0.2503, 0.25], ["Ti", "4e", 0, 0.5987, 0.25], ["Si", "8f", 0.1992, 0.088, 0.7266], ["O", "8f", 0.1193, 0.4159, 0.1586], ["O", "8f", 0.1255, 0.2513, 0.6558], ["O", "8f", 0.1433, -0.0079, 0.4498]], "relaxed_in": "r²SCAN+U (U = 1.4 eV on Ti)", "starting_structure": "a measured one from the Crystallography Open Database"}, "values": {"electron_mass_mₑ": 13, "electron_masses_by_direction_mₑ": {"at 5° from the normal to the ab plane": 11, "along b": 14, "at 5° from a": 14}, "electron_density_of_states_mass_mₑ": 6.0, "effective_density_of_conduction_states_at_300_K_per_cm3": 3.7e+20, "conduction_bottom_at": "Γ", "distance_to_the_next_conduction_band_of_its_spin_eV": 0.0, "distance_to_the_conduction_bottom_of_the_other_spin_eV": 0.57, "hole_mass_mₑ": 15, "hole_masses_by_direction_mₑ": {"at 2° from c": 9.1, "along b": 15, "at 2° from the normal to the bc plane": "over 50"}, "hole_density_of_states_mass_mₑ": 11, "effective_density_of_valence_states_at_300_K_per_cm3": 9.2e+20, "valence_top_at": "near k = (0, 0.5, 0)", "distance_to_the_next_valence_band_of_its_spin_eV": 0.02, "distance_to_the_valence_top_of_the_other_spin_eV": 2.98}, "ground_state": {"method": "r²SCAN+U", "program": "dft", "energy_above_hull_meV_per_atom": 0, "magnetic_order": "ferromagnetic", "kind_of_order_is_decided_in_this_method": false}, "notes_on_the_results": {"notes": ["Holes, whose edge lies at a point near k = (0, 0.5, 0): 9.14 mₑ at 2° from c, 14.9 along b and 55 at 2° from the normal to the bc plane, with a harmonic mean of 15.4. Their density-of-states mass, that of one band with both spins which would hold as many carriers as all their valleys do, is 11.0 mₑ. At the edge's own wavevector, the next band of its spin lies 0.29 eV lower. Among the states within 0.1 eV of the edge, that vertical distance falls to about 0.02 eV. The other spin's edge lies about 2.98 eV lower.", "The remaining notes are on the crystal's structure and ground state.", "The magnetic order is undecided, since the lowest states are too close to rank with confidence."], "on_the_method": {"known_error": "We have no test on magnets or on bands as narrow as its electrons' and holes', whose masses depend strongly on the functional and the U, and whose real carriers often hop as small polarons."}}, "run_times": {"this_property": ["r²SCAN+U single point with band energies, 5 runs (20 atoms, 240 k-points, spin-polarised): from 15 s (bands at 1 k-point) to 35 s (bands at 320 k-points) on 16 vCPUs, summing to 2.3 min.", "BoltzTraP2, band interpolation and Boltzmann transport (20 atoms, 6 bands, 329 irreducible k-points): 4 s on 4 vCPUs (Intel Xeon).", "Together these used 38 vCPU-minutes."]}}